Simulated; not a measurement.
{"formula": "Y4Ni3Rh", "space_group": "Pmm2", "property": "Bader charges", "method": {"name": "r²SCAN, with Bader's analysis of the density", "program": "our DFT code", "known_error": "In our tests on over 100 crystals, our DFT code's and VASP's mean charges of an element differed by 0.01 e in the median, and by about 0.3 e at most, in perchlorates, where our DFT code's match a calculation with all the electrons."}, "notes": ["Sites are numbered by element in the order of the structure's list, and are given only where an element's atoms differ by 0.05 e or more.", "A Bader charge is not an oxidation state: in a salt it's usually smaller, and in an alloy it also counts how the atoms share the space.", "Our own script averages the atoms' charges, and gives any maximum of the density on a bond between two like atoms of a non-metal or metalloid to those atoms.", "Electrons between the atoms, as in an electride, count as an atom's unless the density has a maximum there."], "structure": {"cell": {"a": 3.84, "b": 4.063, "c": 10.466}, "sites": [["Y", "1a", 0, 0, 0], ["Y", "1b", 0, 0.5, 0.2815], ["Y", "1c", 0.5, 0, 0.5007], ["Y", "1d", 0.5, 0.5, 0.7809], ["Ni", "1a", 0, 0, 0.7058], ["Ni", "1b", 0, 0.5, 0.5753], ["Ni", "1c", 0.5, 0, 0.2196], ["Rh", "1d", 0.5, 0.5, 0.063]], "relaxed_in": "r²SCAN", "starting_structure": "a calculated one from the Alexandria database"}, "values": {"mean_charges_e": {"Y": 1.53, "Ni": -1.43, "Rh": -1.83}, "charges_of_unlike_sites_e": {"Ni1": -1.45, "Ni2": -1.47, "Ni3": -1.39}, "mean_basin_volumes_Å3": {"Y": 16.6, "Ni": 23.2, "Rh": 27.4}}, "ground_state": {"method": "r²SCAN", "program": "our DFT code", "energy_above_hull_meV_per_atom": 9, "magnetic_order": "none"}, "run_times": {"this_property": ["Our DFT code, r²SCAN single point with Bader charges (8 atoms, 528 k-points): 53 s on 4 vCPUs (AMD EPYC)."]}}